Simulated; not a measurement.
{"formula": "InSbS", "space_group": "C2/m", "property": "point defect", "of": {"defect": "Br on S's site"}, "method": {"name": "DD-RSH-CAM supercell at one k-point, with the atoms held where r²SCAN+rVV10 left them after a search in PBEsol, and corrected for its size", "program": "Our DFT code for the hybrid's energies, with VASP 6.6.1 for the search and the defect's orbitals, our DFT code for the band gap and the permittivities, and pydefect 0.10.1 for the correction", "known_error": "Seventeen donors' levels were 0.19 eV from measured ones on average, but the six deeper than 0.1 eV were 0.4 off and the worst 1.7. Those checks against measurement, and any on this hybrid's levels in the notes, took its energies from VASP, and weren't repeated with our DFT code's, which are used here."}, "notes": ["Charges from +1 to −3 were calculated, in a supercell of 48 atoms whose images lie 11.2 Å apart. There, at one mean-value k-point, away from Γ, VASP relaxed 20 defect structures with PBEsol, and then, with r²SCAN+rVV10, the best at each charge that the defect held. A relaxation stops, often at its first step in the second functional, once it is predicted to gain under 4 meV more in the first or 8 meV in the second, and that gain is counted. One that runs out of steps may have up to 50 meV left. The size correction (after Kumagai and Oba) uses a static permittivity of 7.8 to 12.8 by axis.", "Only the nearest neighbours are listed, so longer bonds may be left out.", "The remaining notes are on the crystal's structure and ground state.", "Without spin–orbit coupling, a narrow gap in r²SCAN+rVV10 of a compound of Sb, Te, Hg or Tl can be too wide as well as too narrow."], "caution": "The crystal's structure or ground state is in some doubt; see the notes after the results.", "values": {"host_band_gap_eV": 1.53, "stable_charges": [1, -1], "further_charges_may_be_stable": true, "transition_levels": [{"charges": "+1/-1", "above_valence_band_eV": 1.25, "below_conduction_band_eV": 0.28}]}, "structure": {"cell": {"a": 12.235, "b": 3.984, "c": 7.87, "beta": 112.81}, "sites": [["In", "4i", 0.176, 0, 0.1063], ["Sb", "4i", 0.1584, 0, 0.448], ["S", "4i", 0.3891, 0, 0.1122]], "relaxed_in": "r²SCAN+rVV10", "starting_structure": "a calculated one from the Alexandria database"}, "ground_state": {"method": "r²SCAN+rVV10", "program": "our DFT code", "energy_above_hull_meV_per_atom": 57, "magnetic_order": "none"}, "notes_on_the_results": {"notes": ["VASP then ran DD-RSH-CAM on five of the defect's structures and on the perfect cell, with the atoms held. Those are the states that were stable in r²SCAN or might become so, and the hybrid hasn't tested any other charge. The valence-band top is the perfect cell's highest level, moved by r²SCAN's step from its k-point to the true top, and the gap of 1.5 eV is DD-RSH-CAM's by our DFT code. These values leave out spin–orbit coupling, which narrows the ground state's gap by 0.06 eV. DD-RSH-CAM's share of exact exchange falls from 100% at short range to 12% at long range, which is the inverse of the crystal's electronic permittivity, and is half way between at 0.4 Å. Our DFT code then ran each of VASP's DD-RSH-CAM supercells again, with its own PAW files, starting from VASP's spins, and sought no other spin. The hybrid's energies and forces, the potentials for its size corrections and the perfect cell's levels are all our DFT code's. VASP's runs give only the shapes and heights of the defect's orbitals, which decide whether a state counts, and the atoms' shares of the spin.", "As the Fermi level rises through the gap, the defect's charge goes from +1 to −1. (+1/−1) lies 1.25 eV above the valence-band top and 0.28 eV below the conduction-band bottom. It takes more than one electron at once, but there the charge 0 lies 0.05 eV higher, so near that a negative U isn't shown.", "Counting from the valence-band top, the study from r²SCAN+rVV10's energies, in HSE06's gap of 1.4 eV, has (+1/−1) at 1.05 eV. That puts (+1/−1) 0.36 eV below HSE06's conduction-band bottom.", "At a charge of +1, it has 3 In at 2.81 to 2.87 Å, where S had 3 In at 2.55 to 2.59 Å. At a charge of −1, it has 3 In at 2.76 to 3.19 Å, where S had 3 In at 2.55 to 2.59 Å, and lies 0.6 Å off the site.", "The remaining notes are on the crystal's structure and ground state.", "The crystal lies 57 meV per atom above another structure of this formula, one from our own calculations in space group Pnma."]}, "run_times": {"this_property": ["Our DFT code, r²SCAN DFPT permittivity and Born charges with their ground state (6 atoms, 108 k-points, further k-points of its own for the field's response): 33 s on 16 vCPUs (AMD EPYC).", "Our DFT code, RPA@r²SCAN dielectric matrix at one q-point with its ground state (6 atoms, 3 k-points, 738 empty bands, 150 eV screening cutoff): 32 s on 16 vCPUs (Intel Xeon).", "Our DFT code, DD-RSH-CAM single point (6 atoms, 108 k-points): 2.3 min on 16 vCPUs (Intel Xeon).", "Our DFT code, DD-RSH-CAM's screened stand-in single point with band energies (6 atoms, 108 k-points, bands at 5 k-points): 2.3 min on 16 vCPUs (AMD EPYC).", "Our DFT code, r²SCAN single point, 2 runs (6 atoms): 3 s (60 k-points) and 10 s (240 k-points) on 4 vCPUs.", "Our DFT code, r²SCAN single point with band energies (6 atoms, 60 k-points, bands at 114 k-points): 4 s on 16 vCPUs (AMD EPYC).", "Our DFT code, r²SCAN single point with band energies, 4 runs (6 atoms): from 3 s (60 k-points, bands at 11 k-points) to 12 s (108 k-points, bands at 4 k-points) on 4 vCPUs, summing to 24 s.", "Our DFT code, HSE06 single point with band energies (6 atoms, 108 k-points, bands at 5 k-points): 82 s on 16 vCPUs (AMD EPYC).", "Our DFT code, r²SCAN DFPT Γ-point phonons, permittivity and Born charges with their ground state (6 atoms, 108 k-points, further k-points of its own for the field's response): 32 s on 16 vCPUs (AMD EPYC).", "pydefect, finite-size charge corrections, 30 runs: 2 to 4 s each on 4 vCPUs, summing to 74 s.", "Our DFT code, DD-RSH-CAM single point of a supercell, 6 runs (48 atoms, 1 k-point): from 92 s to 6.0 min (spin-polarised) on 4 vCPUs (Intel Xeon), summing to 19 min.", "Its runs, timed or not, include those on the perfect crystal, and the semilocal search for the defect's structures."]}}